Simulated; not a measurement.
{"series": "Ir adatoms on free-standing monolayers", "what_changes": "the monolayer", "about": "These values are gathered from the members' own records, and the series may have further members that aren't given here. A pair of members is compared in the methods that have both. The methods disagree on it if two put it in opposite orders, each by more than any stated margin, and it's otherwise too close to tell if one is within that margin. Signs are counted likewise. A percentage is null where the mean size is within the margin. Agreement between methods doesn't show that they're right.", "quantities": [{"quantity": "barrier for hopping, in the easiest direction, in eV"}, {"quantity": "adsorption energy, in eV", "methods_and_checks": ["Plane-wave PAW in the DFT code. Sites and paths were searched on a learned potential that was corrected to each member's first method, and were converged in every semilocal one, while any hybrid's values are single points. An adsorption energy is from the clean slab and the free atom, and is negative where the atom binds. Against 26 measured adsorption energies of metal atoms, nearly all on metals, r²SCAN+rVV10's median error is 26% (0.53 eV; always guessing the measured median gives 15%), and it binds too strongly in 21. That misses our mark of 10%."], "members": [{"member": "graphene", "r²SCAN+rVV10": -1.177, "rev-vdW-DF2": -1.52, "PBEsol": -1.88}, {"member": "monolayer 1T-HfSe₂", "note": "Its own record lists a doubt.", "r²SCAN+rVV10": -4.912, "rev-vdW-DF2": -5.416, "PBEsol": -6.28, "HSE06+D3(BJ)": -4.782}, {"member": "monolayer 1T-HfS₂", "note": "Its own record lists a doubt.", "r²SCAN+rVV10": -4.86, "rev-vdW-DF2": -5.252, "PBEsol": -6.152, "HSE06+D3(BJ)": -4.742}, {"member": "monolayer 1T-PtSe₂", "note": "Its own record lists a doubt, and the adatom is only metastable on the surface. A rearranged structure has an adsorption energy of -4.47 eV in r²SCAN+rVV10.", "r²SCAN+rVV10": -3.834, "rev-vdW-DF2": -3.939, "PBEsol": -4.762, "HSE06+D3(BJ)": -3.443}, {"member": "monolayer 1T-PtS₂", "note": "Its own record lists a doubt, and the adatom is only metastable on the surface. A rearranged structure has an adsorption energy of -4.71 eV in r²SCAN+rVV10.", "r²SCAN+rVV10": -4.068, "rev-vdW-DF2": -4.344, "PBEsol": -4.855, "HSE06+D3(BJ)": -3.574}, {"member": "monolayer 1T-SnS₂", "note": "Its own record lists a doubt.", "r²SCAN+rVV10": -5.677, "rev-vdW-DF2": -6.17, "PBEsol": -6.767, "HSE06+D3(BJ)": -5.41}, {"member": "monolayer 1T-ZrS₂", "note": "Its own record lists a doubt.", "r²SCAN+rVV10": -5.263, "rev-vdW-DF2": -5.648, "PBEsol": -6.555, "HSE06+D3(BJ)": -5.122}, {"member": "monolayer MoSe₂", "r²SCAN+rVV10": -2.888, "rev-vdW-DF2": -3.157, "PBEsol": -3.756, "HSE06+D3(BJ)": -2.852}, {"member": "monolayer MoS₂", "r²SCAN+rVV10": -3.192, "rev-vdW-DF2": -3.451, "PBEsol": -4.089, "HSE06+D3(BJ)": -3.084}, {"member": "monolayer MoTe₂", "r²SCAN+rVV10": -3.437, "rev-vdW-DF2": -3.658, "PBEsol": -4.262, "HSE06+D3(BJ)": -3.416}, {"member": "monolayer WSe₂", "r²SCAN+rVV10": -2.538, "rev-vdW-DF2": -2.837, "PBEsol": -3.452, "HSE06+D3(BJ)": -2.549}, {"member": "monolayer WS₂", "r²SCAN+rVV10": -2.802, "rev-vdW-DF2": -3.09, "PBEsol": -3.744, "HSE06+D3(BJ)": -2.744}, {"member": "monolayer h-BN", "note": "Its own record lists a doubt.", "r²SCAN+rVV10": -1.061, "rev-vdW-DF2": -1.318, "PBEsol": -1.632, "HSE06+D3(BJ)": -0.78}], "agreement": {"margin": 0.02, "all methods": {"on_each_member's_sign": {"agree": 13, "disagree": 0}, "on_each_pair's_order": {"agree": 77, "disagree": 0, "too_close_to_tell": 1}}, "rev-vdW-DF2 against r²SCAN+rVV10": {"on_each_member's_sign": {"agree": 13, "disagree": 0}, "on_each_pair's_order": {"agree": 78, "disagree": 0}, "mean_difference": -0.315, "mean_absolute_difference_as_percent_of_the_mean_size": 9.0, "mean_absolute_difference_in_changes_between_members_as_percent_of_their_mean_size": 7.3}, "PBEsol against r²SCAN+rVV10": {"on_each_member's_sign": {"agree": 13, "disagree": 0}, "on_each_pair's_order": {"agree": 77, "disagree": 0, "too_close_to_tell": 1}, "mean_difference": -0.96, "mean_absolute_difference_as_percent_of_the_mean_size": 27.3, "mean_absolute_difference_in_changes_between_members_as_percent_of_their_mean_size": 16.0}, "HSE06+D3(BJ) against r²SCAN+rVV10": {"on_each_member's_sign": {"agree": 12, "disagree": 0}, "on_each_pair's_order": {"agree": 66, "disagree": 0}, "mean_difference": 0.169, "mean_absolute_difference_as_percent_of_the_mean_size": 4.6, "mean_absolute_difference_in_changes_between_members_as_percent_of_their_mean_size": 11.4}}}]}